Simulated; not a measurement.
{"material": "amorphous Ge₂₄Se₂₉Te₂₇S₂₀", "family": "selector and phase-change alloys", "design": {"base": "Ge", "second": "Te", "second_percent": 27, "third": "S", "third_percent": 20, "fourth": "Se", "fourth_percent": 29}, "nominal_atomic_percent": {"Ge": 24.0, "S": 20.0, "Se": 29.0, "Te": 27.0}, "method": "One cell of this glass, which learned potentials quenched from the melt and DFT then relaxed. One cell's values scatter about the glass's. The melts were cooled under a load, which was chosen to bring six trial glasses near their measured densities. So fast a quench leaves more disorder than a real glass has, and the composition may really crystallise or unmix. VASP then calculated the cells in r²SCAN+rVV10 at one k-point, without spin. A cell counts as relaxed if no force is over 0.15 eV/Å. A learned potential proposes how the ions follow a strain or a field, and directions in which it slides are pinned. That can leave one cell's modulus a fifth too high. The moduli are Voigt's averages, an upper bound. Neighbours are counted within 0.4 Å of the sum of their covalent radii but not across four-membered rings, and their means are over the atoms. The mean bond length averages each kind of bond's median. The formation energy is from the elements' crystals and molecules, whose runs had their own cutoff and k-meshes, with no correction. The electrons' responses are plain r²SCAN's. The spectrum is of independent electrons on a finer mesh, with the empty bands raised by HSE06's shift. Tauc's line is fitted where α is 100,000 to 400,000 per cm. The index is at 1550 nm, from that spectrum alone. The index leaves out the defects' absorption, below the Tauc gap or under 0.25 eV in r²SCAN. A nearly gapless cell's index can be a fifth from the others'.", "check_against_measurements": {"summary": "Against measurements on chalcogenide films and glasses, this method's mean error, and its root-mean-square error in a change, were: density 3% low and 4% (32 cases, and 1 with no value); Young's modulus 14% low and 20% (32 cases); index 7% high and 11% (18 cases); dielectric constant κ 4% high and 24% (8 cases, and 2 with no value); Tauc gap 22% low and 29% (27 cases). Over amorphous materials of all sorts, they were 1% high and 2% for 50 bond lengths, and 1% high and 13% for 53 coordination numbers. Between like materials the Tauc gap did no better than predicting no change. There were too few cases to judge dielectric constant κ. No formation energy or thermal conductivity was compared.", "properties": {"density": {"bar": "met", "least_change_taken_as_resolved": "10%"}, "Young's modulus": {"bar": "missed, with an error in a change of 20%, against a bar of 13% and 44% for predicting no change", "least_change_taken_as_resolved": "22%"}, "refractive index": {"bar": "missed, with an error in a change of 11%, against a bar of 3.5% and 22% for predicting no change", "least_change_taken_as_resolved": "13%"}, "mean bond length": {"bar": "missed, with an error in a change of 2.7% among films, against a bar of 2% and 22% for predicting no change", "least_change_taken_as_resolved": "4%"}, "mean coordination number": {"bar": "missed, with an error in a change of 13% (15% among films), against a bar of 10% and 69% for predicting no change", "least_change_taken_as_resolved": "17%"}}, "failed": {"Tauc gap, between like materials": "an error in a change of 29%, against a bar of 9% and 24% for predicting no change"}}, "atoms_in_the_cell": {"Ge": 24, "S": 20, "Se": 29, "Te": 27}, "density_g_per_cm3": 4.323, "youngs_modulus_gpa": 19.03, "mean_coordination": 2.5, "mean_bond_length_angstrom": 2.426, "formation_energy_ev_per_atom": -0.121, "refractive_index": 2.862, "tauc_gap_ev": 1.033, "bulk_modulus_gpa": 12.807, "shear_modulus_gpa": 7.598, "hse06_gap_between_levels_at_gamma_ev": 1.126, "failures": ["It gave no response to a field. The electrons didn't reach self-consistency."], "structure_from_the_learned_potential": {"cubic_cell_side_angstrom": 14.566, "positions_angstrom": {"Ge": [[7.399, 3.006, 12.248], [9.973, 4.093, 2.538], [6.489, 5.075, 0.759], [12.477, 9.874, 5.847], [0.652, 3.547, 2.062], [2.934, 11.241, 5.832], [0.359, 0.762, 3.2], [2.881, 6.098, 0.98], [3.968, 9.182, 14.54], [5.976, 0.718, 3.14], [8.392, 12.833, 2.321], [0.117, 0.128, 0.178], [3.387, 8.633, 3.433], [11.022, 6.122, 0.778], [7.986, 3.564, 9.389], [12.866, 3.133, 4.934], [1.002, 0.697, 8.015], [6.489, 0.187, 14.267], [9.372, 8.573, 6.561], [0.339, 12.245, 6.985], [10.954, 11.161, 0.81], [6.327, 12.409, 5.113], [12.496, 8.971, 2.026], [3.235, 13.612, 13.273]], "S": [[2.293, 1.01, 9.934], [1.435, 10.284, 7.228], [10.318, 10.337, 5.599], [3.487, 7.168, 13.687], [10.29, 9.357, 1.948], [6.472, 2.217, 10.363], [10.595, 12.979, 2.034], [14.425, 13.33, 8.822], [5.184, 1.296, 1.143], [2.478, 10.643, 3.743], [10.245, 6.266, 2.879], [11.188, 3.884, 0.677], [13.179, 11.989, 5.614], [5.19, 14.381, 12.481], [13.142, 10.777, 0.844], [5.047, 8.968, 1.944], [3.508, 12.325, 0.55], [8.915, 4.336, 11.289], [13.75, 1.871, 1.474], [8.175, 0.283, 3.219]], "Se": [[13.428, 8.486, 4.134], [2.257, 2.217, 3.21], [9.974, 11.385, 13.226], [13.339, 1.934, 8.26], [2.042, 1.065, 13.785], [2.095, 10.65, 0.233], [5.43, 10.299, 13.043], [7.675, 7.831, 5.017], [4.604, 5.1, 2.245], [8.433, 1.302, 13.536], [13.458, 10.618, 11.152], [7.163, 12.569, 0.327], [1.321, 4.551, 0.052], [4.709, 13.404, 3.675], [13.116, 7.163, 0.615], [9.492, 6.808, 13.647], [13.571, 0.833, 5.078], [5.179, 10.956, 6.609], [7.661, 11.039, 3.691], [2.066, 13.47, 5.875], [13.837, 4.803, 3.518], [5.93, 2.545, 4.67], [7.721, 3.463, 2.067], [0.483, 13.29, 2.105], [5.611, 4.118, 13.304], [10.526, 2.767, 4.432], [2.033, 12.545, 11.551], [1.587, 7.449, 2.42], [13.497, 3.967, 7.106]], "Te": [[9.363, 11.301, 9.587], [10.996, 6.578, 6.943], [7.913, 14.11, 6.381], [11.249, 9.574, 11.946], [13.007, 1.02, 11.111], [7.495, 13.331, 8.984], [8.042, 9.084, 8.758], [9.853, 2.255, 8.079], [13.231, 6.726, 11.486], [7.897, 5.399, 5.667], [3.888, 12.323, 9.794], [3.567, 9.614, 9.533], [5.0, 1.393, 6.736], [2.759, 3.077, 6.611], [12.836, 8.411, 7.974], [13.158, 3.486, 12.269], [0.425, 8.76, 12.036], [7.477, 7.463, 0.477], [1.618, 6.576, 6.279], [5.587, 8.601, 11.192], [10.152, 0.406, 10.031], [2.976, 3.278, 9.371], [2.428, 6.567, 8.914], [6.548, 5.347, 8.092], [4.184, 7.35, 5.551], [12.672, 13.862, 13.403], [0.548, 4.869, 10.364]]}}, "structure_relaxed_by_dft": {"cubic_cell_side_angstrom": 14.611, "positions_angstrom": {"Ge": [[7.575, 3.089, 12.328], [10.002, 4.17, 2.627], [6.527, 5.117, 0.846], [12.443, 9.886, 5.927], [0.609, 3.55, 2.003], [2.905, 11.252, 5.77], [0.283, 0.778, 3.178], [2.872, 6.091, 0.954], [3.996, 9.168, 0.017], [5.996, 0.724, 3.174], [8.427, 12.905, 2.268], [0.168, 0.107, 0.151], [3.29, 8.583, 3.482], [11.019, 6.189, 0.811], [8.173, 3.554, 9.426], [12.919, 3.166, 4.966], [1.157, 0.85, 7.922], [6.516, 0.297, 14.331], [9.339, 8.504, 6.4], [0.385, 12.311, 7.107], [11.002, 11.212, 0.729], [6.328, 12.404, 5.043], [12.544, 9.047, 2.057], [3.308, 13.661, 13.313]], "S": [[2.417, 1.296, 9.886], [1.488, 10.338, 7.273], [10.306, 10.274, 5.428], [3.481, 7.179, 13.703], [10.334, 9.428, 1.921], [6.619, 2.288, 10.466], [10.625, 13.053, 1.942], [0.099, 13.53, 8.909], [5.21, 1.376, 1.181], [2.42, 10.627, 3.699], [10.232, 6.361, 2.914], [11.162, 3.935, 0.731], [12.973, 12.049, 6.186], [5.235, 14.547, 12.525], [13.197, 10.815, 0.799], [5.005, 8.866, 2.021], [3.504, 12.355, 0.557], [9.147, 4.325, 11.328], [13.762, 1.858, 1.415], [8.204, 0.287, 3.225]], "Se": [[13.563, 8.684, 4.16], [2.192, 2.232, 3.183], [10.056, 11.377, 13.167], [13.442, 1.933, 8.272], [2.102, 1.065, 13.853], [2.128, 10.663, 0.152], [5.592, 10.305, 13.287], [7.497, 7.852, 4.994], [4.581, 5.086, 2.247], [8.513, 1.396, 13.695], [13.411, 10.371, 11.053], [7.174, 12.71, 0.278], [1.285, 4.567, 0.005], [4.71, 13.449, 3.635], [13.14, 7.187, 0.676], [9.41, 6.802, 13.744], [13.608, 0.849, 5.114], [5.166, 10.919, 6.491], [7.653, 11.066, 3.562], [2.021, 13.468, 5.763], [13.836, 4.813, 3.461], [5.934, 2.491, 4.77], [7.721, 3.549, 2.231], [0.415, 13.328, 2.108], [5.799, 4.273, 13.341], [10.558, 2.821, 4.493], [2.12, 12.676, 11.53], [1.532, 7.401, 2.395], [13.39, 4.018, 7.166]], "Te": [[9.458, 11.329, 9.414], [10.937, 6.471, 6.714], [7.979, 14.015, 6.34], [11.26, 9.397, 12.079], [13.029, 1.018, 11.128], [7.508, 13.21, 8.926], [8.225, 9.007, 8.715], [9.955, 2.086, 8.157], [13.254, 6.555, 11.732], [7.589, 5.376, 5.525], [4.004, 12.321, 9.85], [3.926, 9.586, 9.746], [4.95, 1.346, 6.821], [3.016, 3.428, 6.599], [12.559, 8.314, 7.996], [13.127, 3.417, 12.393], [0.379, 8.692, 12.188], [7.503, 7.516, 0.638], [1.458, 6.393, 6.264], [5.997, 8.711, 11.391], [10.23, 0.331, 10.201], [3.111, 3.544, 9.362], [1.646, 7.14, 8.96], [6.61, 5.218, 8.11], [4.008, 7.301, 5.628], [12.982, 13.673, 13.298], [0.559, 4.909, 10.297]]}}, "run_times": ["melt and quench on a learned NEP in LAMMPS, and an anneal on PET-MAD-S 1.6, 6 runs (100 atoms): 1,181 to 1,398 s each on 4 vCPUs (AMD EPYC).", "r²SCAN+rVV10 relaxation in VASP, 6 runs (100 atoms): 699 to 1,874 s each on 16 vCPUs (AMD EPYC, Intel Xeon).", "r²SCAN response to a field in VASP, 3 runs (100 atoms): 1,752 to 4,318 s each on 16 vCPUs (AMD EPYC, Intel Xeon).", "r²SCAN+rVV10 force constants in VASP, 3 runs (100 atoms): 894 to 2,289 s each on 16 vCPUs (AMD EPYC).", "r²SCAN+rVV10 elastic constants in VASP, 6 runs (100 atoms): 812 to 1,559 s each on 16 vCPUs (AMD EPYC, Intel Xeon).", "HSE06 levels in VASP, 4 runs (100 atoms): 222 to 351 s each on 16 vCPUs (AMD EPYC, Intel Xeon).", "r²SCAN optical spectrum in VASP, 4 runs (100 atoms): 404 to 1,103 s each on 16 vCPUs (AMD EPYC, Intel Xeon).", "r²SCAN response to a field in VASP, with no result: 17,619 s on 16 vCPUs (AMD EPYC)."]}